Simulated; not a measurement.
{"formula": "CsZrSe2F", "space_group": "P2_1/m", "property": "spin–orbit splittings at the band edges", "method": {"name": "r²SCAN with spin–orbit coupling", "program": "dft", "known_error": "In our tests on 11 semiconductors with no atom heavier than tellurium, r²SCAN's split-off energies were typically 5% under the measured ones (in Carrier and Wei, arXiv:cond-mat/0403409), while its gaps are usually too narrow, and its spin splittings have had only one test against measurement (Sakano et al., arXiv:1205.3005)."}, "notes": ["The bands, and so the gap, were made self-consistent with spin–orbit coupling, with no atom moved.", "The crystal has an inversion, which with time reversal keeps every level twofold, so no band's spins are split.", "Coordinates of k are in the reciprocal axes of the conventional cell.", "The remaining notes are on the crystal's structure and ground state.", "The gap in r²SCAN+rVV10 is typically 20 to 30% too narrow, by our tests."], "caution": "The crystal's structure or ground state is in some doubt; see the notes after the results.", "structure": {"cell": {"a": 8.321, "b": 3.911, "c": 9.213, "beta": 109.92}, "sites": [["Cs", "2e", 0.1646, 0.25, 0.2861], ["Zr", "2e", 0.3475, 0.25, 0.8135], ["Se", "2e", 0.6194, 0.25, 0.3659], ["Se", "2e", 0.6895, 0.25, 0.9866], ["F", "2e", 0.0934, 0.25, 0.7238]], "relaxed_in": "r²SCAN+rVV10", "starting_structure": "a guess, made by putting other elements into another crystal's structure, and relaxing or resizing it with learned potentials"}, "values": {"r²SCAN_gap_without_the_coupling_eV": 1.61, "r²SCAN_gap_with_the_coupling_eV": 1.54, "valence_top_at": "Γ", "conduction_bottom_at": "zone-boundary point k = (0, 0, 0.5)", "valence_spin_splitting_meV": 0, "valence_spin_splitting_coefficient_α_eV_Å": 0, "conduction_spin_splitting_meV": 0, "conduction_spin_splitting_coefficient_α_eV_Å": 0}, "ground_state": {"method": "r²SCAN+rVV10", "program": "dft", "energy_above_hull_meV_per_atom": 0, "magnetic_order": "none"}, "notes_on_the_results": {"notes": ["Without the coupling, neither edge is a threefold level that lies clear of the other bands, so no split-off energy is given.", "The remaining notes are on the crystal's structure and ground state.", "The crystal's relaxation moved far from the starting structure."]}, "run_times": {"this_property": ["r²SCAN single point, 2 runs (10 atoms): 13 s (36 k-points) and 31 s (144 k-points) on 4 vCPUs (Intel Xeon).", "r²SCAN single point with band energies (10 atoms, 36 k-points, bands at 89 k-points): 11 s on 16 vCPUs (Intel Xeon).", "r²SCAN single point with band energies (10 atoms, 36 k-points, bands at 41 k-points): 37 s on 4 vCPUs (Intel Xeon).", "r²SCAN+SOC single point with band energies (10 atoms, 36 k-points, with a search for the band edges over many further k-points): 7 s on 16 vCPUs (AMD EPYC).", "Together these used 10 vCPU-minutes."]}}